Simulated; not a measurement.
{"subject": "Segregation of Ru in place of Rh to the Σ3 (112)[1-10] symmetric tilt boundary of RhAl (CsCl type)", "series": ["Guests in place of Rh at the Σ3 (112)[1-10] symmetric tilt boundary of RhAl (CsCl type), in which the guest changes", "Ru in place of Rh at the grain boundaries of RhAl (CsCl type), in which the boundary changes"], "method": "Plane-wave PAW r²SCAN, at a cutoff of 450 eV, with no spin–orbit coupling, zero-point energy or entropy. The periodic cell has 192 sites and one guest for every 0.87 nm² of the boundary, 9.9 Å from its images. Its size is fixed, and its second boundary, whose atoms are held, is 14.8 Å away. The learned potential PET-MAD proposed forms at the boundary from 30 starts. r²SCAN relaxed 3 of those forms, mostly the likeliest to be lowest. The perfect crystal, in a cell of 128 sites, was searched likewise. Throughout, the perfect crystal included, the guest replaces one Rh atom. It may prefer another sort of site, which isn't compared here. A guest beside a vacancy wasn't tried, and a large one may lie lower there. Relaxations ran to 0.015 eV/Å, looser than the program's default, on 4 k-points with a Gaussian smearing of 0.25 eV. Each energy is a single point on 22 k-points, at a smearing of 0.15 eV, with a search for lower electronic states, extrapolated to no smearing. In those the program solves a few k-points and interpolates to the rest, which isn't its default, and the search's trials take a coarser mesh. The other cells' meshes are about as dense. The other methods are such single points on r²SCAN's lowest structures, scaled to their own volume of RhAl: PBEsol (360 eV, lengths × 0.9977) and RPBE (360 eV, lengths × 1.0142). Neighbours are an element's atoms up to 1.25 times as far as its nearest. A segregation energy is a form's energy less that of the guest's lowest form in the perfect crystal, so a negative one means that the boundary binds it. Whether the guest would dissolve or precipitate isn't tested.", "known_errors": "In our tests on 6 cases in conducting compounds, twice the area moved the lowest segregation energy by 0.03 eV on average (3% of the mean size, and at most 0.05 eV), and the change in the work of separation by 0.02 eV on average (2% of the mean size, and at most 0.03 eV). Harder searches on other potentials found a form over 0.05 eV lower, in the bulk or at the boundary, in 1 of 20 random cases, and on the faces in 1 of 20. The wider cells were of NiAl, RuAl and TiN, the searches were in those, ZrN and TaN, and neither had a silicide or an antisite.", "lab_check": "Too few measurements could be compared to pass or fail our segregation energies in conducting compounds. Against the only one, a loosely measured free energy in NiAl, r²SCAN bound the guest too strongly, by 438% of the measured size.", "clean_boundary": {"method": "r²SCAN", "crystal": "CsCl type", "sigma": 3, "disorientation_deg": 60.0, "energy_J_m2": 0.646, "excess_volume_A": 0.18, "work_of_separation_J_m2": 3.93, "roomiest_hole_radius_A": 1.9, "roomiest_hole_radius_in_the_bulk_A": 1.67, "repeat_in_coincidence_cells": 1, "found_by": "A search of 1,212 trials on interatomic potentials, ranked by the learned PET-MAD, varied the grains' slide, the boundary's number of atoms and its repeat, at the crystal's composition. r²SCAN relaxed the lowest candidates, and this is the lowest of those that ended soundly, or the simplest that ties with it."}, "in_the_perfect_crystal": [{"form": "in place of Rh", "r²SCAN": {"site_without_the_guest": {"neighbours": "8 Al at a mean 2.58 Å and 6 Rh at a mean 2.98 Å", "Voronoi_volume_A3": 13.2}, "guest_to_neighbours_A": {"Al": [2.56, 2.56, 2.56, 2.56, 2.56, 2.56, 2.56, 2.56], "Rh": [3.0, 3.0, 3.0, 3.0, 3.0, 3.0]}, "guest_Voronoi_volume_A3": 13.0, "largest_move_of_the_host_A": 0.02, "guest_Bader_charge_e": -2.42}}], "at_the_boundary": [{"form": "in place of Rh, 2.5 Å from the plane (the tightest site)", "such_places_per_nm2": 9.2, "r²SCAN": {"site_without_the_guest": {"neighbours": "8 Al at a mean 2.58 Å and 6 Rh at a mean 2.98 Å", "Voronoi_volume_A3": 13.3}, "guest_to_neighbours_A": {"Al": [2.55, 2.55, 2.56, 2.56, 2.56, 2.56, 2.57, 2.62], "Rh": [2.97, 2.97, 3.01, 3.01, 3.01, 3.06]}, "guest_Voronoi_volume_A3": 13.1, "largest_move_of_the_host_A": 0.03, "guest_Bader_charge_e": -2.37, "segregation_energy_eV": 0.16}}, {"form": "in place of Rh, on the plane (the roomiest site)", "such_places_per_nm2": 4.6, "r²SCAN": {"site_without_the_guest": {"neighbours": "8 Al at a mean 2.62 Å and 6 Rh at a mean 3.04 Å", "Voronoi_volume_A3": 14.0}, "guest_to_neighbours_A": {"Al": [2.55, 2.58, 2.6, 2.6, 2.63, 2.63, 2.63, 2.63], "Rh": [3.03, 3.03, 3.03, 3.03, 3.07, 3.07]}, "guest_Voronoi_volume_A3": 13.9, "largest_move_of_the_host_A": 0.02, "guest_Bader_charge_e": -2.64, "segregation_energy_eV": 0.24}}, {"form": "in place of Rh, 1.4 Å from the plane", "such_places_per_nm2": 9.2, "r²SCAN": {"site_without_the_guest": {"neighbours": "7 Al at a mean 2.58 Å and 6 Rh at a mean 2.95 Å", "Voronoi_volume_A3": 13.7}, "guest_to_neighbours_A": {"Al": [2.52, 2.53, 2.53, 2.56, 2.58, 2.63, 2.63], "Rh": [2.71, 2.97, 2.97, 3.0, 3.03, 3.03]}, "guest_Voronoi_volume_A3": 13.6, "largest_move_of_the_host_A": 0.03, "guest_Bader_charge_e": -2.13, "segregation_energy_eV": 0.34}}], "lowest_form": {"segregation_energy_eV": {"r²SCAN": 0.16, "PBEsol": 0.16, "RPBE": 0.16}, "agreement": "The methods agree on the sign. In r²SCAN, PBEsol and RPBE the guest prefers the bulk. They span 0.00 eV, or 0% of the largest."}, "structure": {"about": "The lowest form at the boundary, relaxed in r²SCAN, in Å, from the guest outwards. The boundary is normal to z.", "cell": [[8.425, 5.159, 0.0], [-8.425, 5.159, 0.0], [0.0, 0.0, 29.547]], "atoms": "Ru 0.00 0.00 0.00; Al -2.09 -0.87 1.16; Al 2.09 -0.87 1.16; Al 0.00 -0.84 -2.42; Al 0.00 -2.56 0.02; Al 2.09 0.86 -1.21; Al -2.09 0.86 -1.21; Al 0.00 2.57 0.03; Al 0.00 0.84 2.48; Rh -2.12 1.73 1.15; Rh 2.12 1.73 1.15; Rh -2.12 -1.72 -1.27; Rh 2.12 -1.72 -1.27; Rh 0.00 1.74 -2.46; Rh 0.00 -1.75 2.52; Rh -2.10 -3.44 1.14; Rh 2.11 -3.44 1.14; Rh 0.00 -3.43 -2.45; Rh -4.21 0.00 0.00; Rh 4.21 0.00 0.00; Rh 2.11 0.02 -3.67; Rh -2.11 0.02 -3.67; Rh 2.11 3.46 -1.27; Rh -2.11 3.46 -1.27; Rh 0.00 3.42 2.51; Al -2.10 -0.88 3.84; Al 2.10 -0.88 3.84; Rh -2.10 1.72 3.88; Rh 2.11 1.72 3.88; Al -4.21 -2.57 0.03; Al 4.21 -2.57 0.03; Al 4.21 -0.84 -2.43; Al -4.21 -0.84 -2.43; Al 2.11 -2.56 -3.66; Al -2.11 -2.56 -3.66; Al 0.00 0.88 -4.87; Al 0.00 4.32 -2.43; Al 2.10 2.60 -3.66; Al -2.11 2.60 -3.66; Al -4.21 0.85 2.51; Al 4.22 0.85 2.51; Al 0.00 -4.32 2.51; Rh 0.00 0.00 5.02; Rh 0.00 5.15 0.00; Rh 0.00 -1.69 -4.87; Rh 4.21 1.73 -2.44; Rh -4.21 1.73 -2.44; Rh -4.21 -1.74 2.51; Rh 4.21 -1.74 2.51; Rh -2.10 -3.44 3.88; Rh 2.11 -3.44 3.88; Al 0.00 -2.57 4.99; Al 0.00 2.59 4.99; Rh 0.00 3.46 -4.88; Al 0.00 -4.27 -4.88; Al -6.32 -0.88 1.17; Al 6.32 -0.88 1.17; Al 6.32 0.87 -1.22; Al 2.10 -0.83 -6.09; Al -6.32 0.87 -1.22; Al -2.11 -0.83 -6.09; Al 4.21 0.88 -4.88; Al -4.21 0.88 -4.88; Rh -4.21 0.00 5.02; Rh 4.21 0.00 5.02; Al 2.10 0.87 6.23; Al -2.11 0.87 6.23; Rh 4.21 -1.70 -4.88; Rh -4.22 -1.70 -4.88; Rh 2.10 1.74 -6.09; Rh -2.11 1.74 -6.09; Rh 2.11 -1.70 6.28; Rh -2.11 -1.70 6.28; Al -4.21 -2.57 4.99; Al 4.21 -2.57 4.99; Rh 0.00 5.15 5.02; Rh 2.10 -3.41 -6.09; Rh -2.11 -3.41 -6.09; Rh 6.32 0.02 -3.67; Rh -6.32 0.02 -3.67; Rh 0.00 0.04 -7.31; Al -6.32 -0.88 3.85; Al 6.32 -0.88 3.85; Rh -2.11 3.46 6.28; Rh 2.11 3.46 6.28; Al 0.00 -0.84 7.45; Rh 0.00 1.74 7.46; Al 0.00 -2.55 -7.32; Al 0.00 2.61 -7.32; Rh 0.00 -3.42 7.46; Rh 4.21 0.04 -7.31; Rh -4.22 0.04 -7.31; Al 4.21 -0.84 7.45; Al -4.21 -0.84 7.45; Al 0.00 4.32 7.45; Rh 4.21 1.74 7.46; Rh -4.21 1.74 7.46; Al 6.32 -0.83 -6.09; Al -6.32 -0.83 -6.09; Al 4.21 -2.55 -7.32; Al -4.22 -2.55 -7.32; Al 2.10 0.90 -8.54; Al -2.11 0.90 -8.54; Rh 2.10 -1.68 -8.49; Rh -2.11 -1.68 -8.49; Al 6.32 0.87 6.24; Al -6.32 0.87 6.24; Rh 0.00 -5.12 -7.31; Rh 2.10 0.03 8.68; Rh -2.11 0.03 8.68; Al 2.10 -2.56 8.68; Al -2.11 -2.56 8.68; Al 2.10 2.60 8.68; Al -2.11 2.60 8.68; Rh 2.10 3.48 -8.49; Rh -2.11 3.48 -8.49; Al 0.00 -0.81 -9.78; Rh 0.00 1.78 -9.75; Al 0.00 0.89 9.89; Rh 0.00 -1.69 9.90; Rh 0.00 -3.38 -9.75; Rh 0.00 3.47 9.90; Al 6.31 0.90 -8.54; Al -6.32 0.90 -8.54; Al 4.21 -0.81 -9.78; Al -4.22 -0.81 -9.78; Al -0.01 4.35 -9.78; Rh 6.32 0.03 8.68; Rh -6.32 0.03 8.68; Rh 4.21 1.78 -9.75; Rh -4.22 1.78 -9.75; Al 0.00 -4.27 9.90; Al 4.21 0.89 9.89; Al -4.21 0.89 9.89; Rh 4.21 -1.69 9.90; Rh -4.21 -1.69 9.90; Rh 2.10 0.06 -10.89; Rh -2.11 0.06 -10.89; Al 2.10 -0.82 11.11; Al -2.11 -0.82 11.11; Al 2.10 -2.50 -10.92; Al -2.11 -2.50 -10.92; Al 2.10 2.66 -10.92; Rh 2.10 1.75 11.11; Rh -2.11 1.75 11.11; Al -2.11 2.66 -10.92; Rh 2.10 -3.41 11.11; Rh -2.11 -3.41 11.11; Al -0.01 0.93 -12.26; Rh 0.00 0.04 12.33; Rh -0.01 -1.64 -12.26; Rh 6.31 0.06 -10.89; Rh -6.32 0.06 -10.89; Al 0.00 -2.55 12.34; Al 0.00 2.61 12.34; Rh -0.01 3.52 -12.26; Al 6.32 -0.82 11.11; Al -6.32 -0.82 11.11; Al -0.01 -4.23 -12.26; Al 4.21 0.93 -12.26; Al -4.22 0.93 -12.26; Rh 4.21 0.04 12.33; Rh -4.22 0.04 12.33; Rh 4.21 -1.64 -12.26; Rh -4.22 -1.64 -12.26; Al 4.21 -2.55 12.34; Al -4.22 -2.55 12.34; Rh 0.00 -5.12 12.33; Al 2.10 0.90 13.56; Al -2.11 0.90 13.56; Rh 2.10 -1.68 13.51; Rh -2.11 -1.68 13.51; Rh 2.10 0.06 -13.64; Rh -2.11 0.06 -13.64; Al 2.10 -2.50 -13.60; Al -2.11 -2.50 -13.60; Al 2.10 2.66 -13.60; Al -2.11 2.66 -13.60; Rh 2.10 3.48 13.51; Rh -2.11 3.48 13.51; Al 0.00 -0.81 -14.74; Rh 0.00 1.78 14.77; Al 6.31 0.90 13.56; Al -6.32 0.90 13.56; Rh 6.31 0.06 -13.64; Rh -6.32 0.06 -13.64; Rh 0.00 -3.38 14.77; Al 4.21 -0.81 -14.74; Al -4.22 -0.81 -14.74; Al -0.01 4.35 -14.74; Rh 4.21 1.78 14.77; Rh -4.22 1.78 14.77"}, "run_times": ["relaxations with the learned potential PET-MAD, which propose the guest's sites, 2 runs (128 to 192 atoms): 49 to 135 s each on 16 vCPUs (AMD EPYC, Intel Xeon).", "r²SCAN relaxation, 7 runs (128 to 192 atoms): 104 to 743 s each on 8 vCPUs (AMD EPYC, Intel Xeon).", "r²SCAN single point, with a search for lower electronic states, in the DFT code, 2 runs (128 atoms): 32 to 41 s each on one H100.", "PBEsol stresses of the perfect crystal, for its lattice, in the DFT code (2 atoms): 10 s on 16 vCPUs (AMD EPYC).", "PBEsol single point, with a search for lower electronic states, in the DFT code, 4 runs (128 to 192 atoms): 18 to 23 s each on one H100.", "RPBE stresses of the perfect crystal, for its lattice, in the DFT code (2 atoms): 8 s on 16 vCPUs (AMD EPYC).", "RPBE single point, with a search for lower electronic states, in the DFT code, 2 runs (128 to 192 atoms): 18 to 31 s each on one H100.", "RPBE single point, with a search for lower electronic states, in the DFT code, 2 runs (128 to 192 atoms): 17 to 28 s each on one H200.", "r²SCAN single point, with a search for lower electronic states, in the DFT code (192 atoms): 46 s on one H200.", "r²SCAN single point, with a search for lower electronic states, in the DFT code, 3 runs (192 atoms): 1,179 to 1,344 s each on 16 vCPUs (AMD EPYC, Intel Xeon)."]}